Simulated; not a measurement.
{"formula": "BeZnSi2As4", "space_group": "I-4", "property": "point defect", "of": {"defect": "Be vacancy"}, "method": {"name": "HSE06 supercell at one k-point, with the atoms held where r²SCAN left them after a search in PBEsol, and corrected for its size", "program": "VASP 6.6.1, with our DFT code for the band gap and the permittivities, and pydefect 0.10.1 for the correction", "known_error": "This sort of defect wasn't checked systematically, but donors' levels deeper than 0.1 eV were 0.3 eV from measured ones on average, and anion vacancies' 0.5 eV."}, "notes": ["Charges from +2 to −2 were calculated, in a supercell of 48 atoms whose images lie 10.2 Å apart. There, at one mean-value k-point, away from Γ, VASP relaxed 16 defect structures with PBEsol, and then, with r²SCAN, the best at each charge that the defect held. A relaxation stops, often at its first step in the second functional, once it is predicted to gain under 4 meV more in the first or 8 meV in the second, and that gain is counted. One that runs out of steps may have up to 50 meV left. The size correction (after Kumagai and Oba) uses a static permittivity of 11.5 to 11.7 by axis.", "At a charge of 0 or above, the vacancy's holes can bond the anions around it in many ways. So further starting structures brought those anions together, or moved one towards the empty site. The most promising new structures, if any, were also relaxed in r²SCAN, and count where it finds them clearly lower. A still lower one isn't ruled out.", "The remaining notes are on the crystal's structure and ground state.", "The gap in r²SCAN is typically 20 to 30% too narrow, by our tests."], "caution": "Some of these results are doubtful; see the notes after them.", "values": {"host_band_gap_eV": 1.76, "stable_charges": [0, -1, -2], "transition_levels": [{"charges": "0/-1", "above_valence_band_eV": null, "below_conduction_band_eV": null}, {"charges": "-1/-2", "above_valence_band_eV": null, "below_conduction_band_eV": null}]}, "structure": {"cell": {"a": 5.464, "c": 10.814}, "sites": [["Be", "2a", 0, 0, 0], ["Zn", "2c", 0, 0.5, 0.25], ["Si", "2b", 0, 0, 0.5], ["Si", "2d", 0, 0.5, 0.75], ["As", "8g", 0.2374, 0.248, 0.8802]], "relaxed_in": "r²SCAN", "starting_structure": "a calculated one from the Open Quantum Materials Database"}, "ground_state": {"method": "r²SCAN", "program": "our DFT code", "energy_above_hull_meV_per_atom": 10, "magnetic_order": "none"}, "notes_on_the_results": {"notes": ["VASP then ran HSE06 on four of the defect's structures and on the perfect cell, with the atoms held. Those are the states that were stable in r²SCAN or might become so, and the hybrid hasn't tested any other charge. The valence-band top is the perfect cell's highest level, moved by r²SCAN's step from its k-point to the true top, and the gap of 1.8 eV is HSE06's by our DFT code.", "A carrier is widely spread in the hybrid. In so small a cell its exchange with itself and the size correction then make its level too deep, so that isn't settled. In our tests such acceptors came out 0.15 to 0.35 eV deeper than measured.", "As the Fermi level rises through the gap, the defect's charge goes from 0 to −1, then −2. (0/−1) isn't settled, and came out 0.37 eV above the valence-band top and 1.39 eV below the conduction-band bottom. (−1/−2) isn't settled, and came out 0.69 eV above the valence-band top and 1.07 eV below the conduction-band bottom. No positive state was found to be stable in the gap (though the crossing (+2/0) lies only 0.22 eV inside the valence band).", "Counting from the valence-band top, the study from r²SCAN's energies, in the same gap, has (0/−1) at 0.22 eV; (−1/−2) at 0.51 eV.", "At a charge of −2, its 4 nearest As (at first 2.28 Å away) move about 0.1 Å inwards. At a charge of −1, with one unpaired electron and 32% of the atoms' spin on two As, its 4 nearest As (at first 2.28 Å away) move about 0.1 Å inwards. At a charge of 0, its 4 nearest As (at first 2.28 Å away) move about 0.1 Å inwards.", "At a charge of 0 and −1 a carrier has a wide orbital, which in so small a cell gains up to 0.14 eV too much by exchange with itself, so it may be bound that much less."]}, "run_times": {"this_property": ["Our DFT code, r²SCAN single point (8 atoms, 75 k-points): 8 s on 4 vCPUs (AMD EPYC).", "Our DFT code, HSE06 single point with band energies (8 atoms, 5×5×5 k-mesh, bands at 4 k-points): 80 s on 16 vCPUs (AMD EPYC).", "Our DFT code, r²SCAN single point with band energies (8 atoms, 128 k-points, bands at 4 k-points): 11 s on 4 vCPUs (AMD EPYC).", "Our DFT code, r²SCAN DFPT Γ-point phonons, permittivity and Born charges with their ground state (8 atoms, 128 k-points, 432-point k-mesh for the density and further k-points of its own for the field's response): 55 s on 16 vCPUs (AMD EPYC).", "pydefect, finite-size charge corrections, 17 runs: 2 to 3 s each on 4 vCPUs (AMD EPYC), summing to 44 s.", "Its runs, timed or not, include those on the perfect crystal, and the semilocal search for the defect's structures."]}}